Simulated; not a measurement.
{"formula": "Rb2TiSi6O15", "space_group": "Cc", "property": "Pockels effect", "method": {"name": "r²SCAN perturbation theory for χ⁽²⁾, the Raman tensors, the Born charges and the vibrations at Γ, in a clamped cell at 0 K and at low optical frequency", "program": "The DFT code, with our own scripts for combining those by Veithen, Gonze and Ghosez's formula", "known_error": "In our tests on ten bulk crystals with gaps over 1.5 eV in r²SCAN, a main entry was typically 16% from the measured one and 0.6 to 1.3 times it, but three or four times off against films of AlN and GaN, and other entries were rougher."}, "notes": ["r is in Voigt's notation, with x along a, y along b and z normal to both. Symmetry gives the entries that aren't listed, and all change sign in the inverted crystal.", "Each largest value is over all polarisations of the light and directions of the field. The field's sense, which isn't given, is the one that makes r positive, and its parts' signs follow that.", "A field E changes the refractive index n by −n³rE/2.", "The electrons' and the ions' parts are given for the six largest entries only.", "The remaining notes are on the crystal's structure and ground state.", "In a wide-gap oxide of Ti, V, Nb, Ta, Mo or W, the gap in r²SCAN is typically 0 to 15% below the measured edge of absorption, by our tests."], "structure": {"cell": {"a": 12.765, "b": 7.346, "c": 15.123, "beta": 105.09}, "sites": [["Rb", "4a", 0, 0.1237, 0], ["Rb", "4a", 0.0167, 0.3682, 0.3319], ["Ti", "4a", 0.283, 0.2601, 0.9274], ["Si", "4a", 0.0578, 0.1787, 0.7673], ["Si", "4a", 0.2222, 0.4315, 0.5615], ["Si", "4a", 0.2359, 0.0743, 0.2778], ["Si", "4a", 0.2871, 0.0278, 0.5906], ["Si", "4a", 0.3242, 0.4488, 0.2665], ["Si", "4a", 0.4962, 0.1022, 0.0775], ["O", "4a", 0.0443, 0.3012, 0.6762], ["O", "4a", 0.0971, 0.4997, 0.5501], ["O", "4a", 0.1057, 0.0214, 0.2498], ["O", "4a", 0.1343, 0.2765, 0.8545], ["O", "4a", 0.2164, 0.2096, 0.556], ["O", "4a", 0.2374, 0.1405, 0.027], ["O", "4a", 0.2364, 0.2968, 0.2808], ["O", "4a", 0.2694, 0.4937, 0.9811], ["O", "4a", 0.2897, 0.0074, 0.1972], ["O", "4a", 0.2975, 0.4886, 0.6608], ["O", "4a", 0.2981, 0.02, 0.8716], ["O", "4a", 0.3355, 0.3819, 0.8336], ["O", "4a", 0.4148, 0.0625, 0.5914], ["O", "4a", 0.4369, 0.2398, 0.9991], ["O", "4a", 0.441, 0.3445, 0.2892]], "relaxed_in": "r²SCAN", "starting_structure": "a measured one from the Crystallography Open Database"}, "values": {"largest_r_pm_per_V": 1.02, "largest_n3r_pm_per_V": 4.33, "largest_n3r_over_the_permittivity_along_the_field_pm_per_V": 0.58, "of_the_largest_r": {"light_polarised": "at θ = 54° from z and φ = 180° from x", "field": "at θ = 77° from z and φ = 180° from x", "electrons_part_pm_per_V": 0.26, "ions_part_pm_per_V": 0.76, "clamped_permittivity_along_the_field": 7.49, "vibrations_that_give_most": [{"frequency_cm-1": 540, "part_pm_per_V": 0.24, "kinetic_energy": "63% on O, 25% on Si and 13% on Ti"}]}, "r_pm_per_V": {"r11": -0.66, "r21": -0.49, "r51": 0.47, "r31": -0.34, "r23": 0.28, "r62": 0.23, "r42": 0.22, "r33": 0.19, "r13": 0.16, "r53": -0.05}, "electrons_parts_pm_per_V": {"r11": -0.12, "r21": 0.02, "r51": 0.13, "r31": -0.08, "r23": 0.05, "r62": 0.02}, "ions_parts_pm_per_V": {"r11": -0.54, "r21": -0.51, "r51": 0.34, "r31": -0.26, "r23": 0.23, "r62": 0.21}, "refractive_indices_for_light_polarised": {"at θ = 85° from z and φ = 180° from x": 1.612, "along b": 1.62, "at θ = 5° from z and φ = 0° from x": 1.641}}, "ground_state": {"method": "r²SCAN", "program": "dft", "energy_above_hull_meV_per_atom": 0, "magnetic_order": "none"}, "notes_on_the_results": {"notes": ["The electrons' response keeps r²SCAN's own gap, which is about 4.2 eV on its k-mesh, though a mesh can miss the band edges. The cell is clamped, as above its acoustic resonances, so the part that a piezoelectric strain adds is left out.", "The product n³r is largest for about the same light and field as r.", "The ratio of n³r to the clamped permittivity along the field is largest for about the same light and field as r."]}, "run_times": {"this_property": ["r²SCAN DFPT Raman tensors and χ⁽²⁾ with their ground state (48 atoms, 9 k-points, 18-point k-mesh for the density and further k-points of its own for the field's response): 5.2 min on 16 vCPUs (Intel Xeon).", "r²SCAN DFPT Γ-point phonons, permittivity and Born charges with their ground state (48 atoms, 15 k-points, further k-points of its own for the field's response): 6.0 min on 16 vCPUs (Intel Xeon).", "Together these used 3.0 vCPU-hours."]}}